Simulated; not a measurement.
{"formula": "Ca3AgHf3F20", "space_group": "P6_3/m", "property": "effective masses", "method": {"name": "r²SCAN without spin–orbit coupling or phonons, as the bare bands' conductivity masses, averaged over each edge's carriers at 300 K", "program": "The DFT code and BoltzTraP2 26.3.1", "known_error": "We have no test on magnets, whose masses depend strongly on the functional."}, "notes": ["A carrier's mass is the harmonic mean over directions.", "The distance to the next band is the least at one k-point, among the states within 0.1 eV of the edge.", "The moments are held in their order, which a real crystal may have lost at 300 K. Another order, even of nearly the same energy, can halve or double a heavy mass.", "Values are capped at 50 mₑ. A heavier mass is only rough, and the interpolation's noise can make it far too light.", "The remaining notes are on the crystal's structure and ground state.", "r²SCAN can choose the wrong magnetic order, or give one to a crystal that really has none."], "caution": "Some of these results are doubtful; see the notes after them.", "values": {"electron_mass_mₑ": 1.1, "electron_masses_by_direction_mₑ": {"in the ab plane": "over 50", "along c": 0.37}, "electron_density_of_states_mass_mₑ": 3.8, "effective_density_of_conduction_states_at_300_K_per_cm3": 1.8e+20, "conduction_bottom_at": "A", "distance_to_the_next_conduction_band_of_its_spin_eV": "over 5", "hole_mass_mₑ": 0.62, "hole_masses_by_direction_mₑ": {"in the ab plane": "over 50", "along c": 0.21}, "hole_density_of_states_mass_mₑ": 3.4, "effective_density_of_valence_states_at_300_K_per_cm3": 1.6e+20, "valence_top_at": "H", "distance_to_the_next_valence_band_of_its_spin_eV": 0.19}, "structure": {"cell": {"a": 10.592, "c": 8.427}, "sites": [["Ag", "2a", 0, 0, 0.25], ["Ca", "6h", 0.1641, 0.4334, 0.25], ["Hf", "6h", 0.4154, 0.2775, 0.25], ["F", "2b", 0, 0, 0], ["F", "2c", "1/3", "2/3", 0.25], ["F", "6h", 0.0331, 0.7998, 0.25], ["F", "6h", 0.0589, 0.5873, 0.25], ["F", "6h", 0.2823, 0.0575, 0.25], ["F", "6h", 0.5507, 0.1845, 0.25], ["F", "12i", 0.1446, 0.4259, 0.5143]], "relaxed_in": "r²SCAN", "starting_structure": "a calculated one from the Materials Project"}, "ground_state": {"method": "r²SCAN", "program": "dft", "energy_above_hull_meV_per_atom": 13, "magnetic_order": "antiferromagnetic"}, "notes_on_the_results": {"notes": ["Electrons, whose edge lies at A: 150 mₑ in the ab plane and 0.37 along c, with a harmonic mean of 1.12. Their density-of-states mass, with all bands and valleys, is 3.76 mₑ. At the edge's own wavevector, the next band of its spin lies 5.94 eV higher. Among the states within 0.1 eV of the edge, that vertical distance falls to about 5.69 eV.", "Holes, whose edge lies at H: 78 mₑ in the ab plane and 0.21 along c, with a harmonic mean of 0.62. Their density-of-states mass, with all bands and valleys, is 3.44 mₑ. At the edge's own wavevector, the next band of its spin lies 0.30 eV lower. Among the states within 0.1 eV of the edge, that vertical distance falls to about 0.19 eV.", "The gap of these bands, 0.94 eV, is well under HSE06's, 2.83, so a light band's mass is probably too light.", "The remaining notes are on the crystal's structure and ground state.", "Without a U, the gap in r²SCAN of a compound with moments on an open d shell can be several times too narrow."]}, "run_times": {"this_property": ["r²SCAN single point with band energies, 10 runs (54 atoms, 80 k-points, spin-polarised): from 85 s (bands at 12 k-points) to 14 min (bands at 160 k-points) on 16 vCPUs (Intel Xeon), summing to 94 min.", "BoltzTraP2, band interpolation and Boltzmann transport (54 atoms, 10 bands, 551 irreducible k-points): 10 s on 4 vCPUs (AMD EPYC).", "Together these used 25 vCPU-hours."]}}